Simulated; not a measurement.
{"formula": "SrMgP3O2N5", "space_group": "P2_1/c", "property": "point defect", "of": {"defect": "interstitial H"}, "method": {"name": "HSE06 supercell at one k-point, with the atoms held where r²SCAN left them after a search in PBEsol, and corrected for its size", "program": "VASP 6.6.1, with our DFT code for the band gap and the permittivities, and pydefect 0.10.1 for the correction", "known_error": "Hydrogen's levels were 0.09 eV from measured ones on average in eight semiconductors, though in wide gaps it came out deep where a shallow state is also seen."}, "notes": ["Charges from +1 to −1 were calculated, in a supercell of 96 atoms whose images lie 9.6 Å apart. There, at one mean-value k-point, away from Γ, VASP relaxed 13 defect structures with PBEsol, and then, with r²SCAN, the best at each charge that the defect held. A relaxation stops, often at its first step in the second functional, once it is predicted to gain under 4 meV more in the first or 8 meV in the second, and that gain is counted. One that runs out of steps may have up to 50 meV left. The size correction (after Kumagai and Oba) uses a static permittivity of 9.3 to 10.6 by axis.", "Only its likeliest places were calculated, so a lower one may have been missed. Only the nearest neighbours are listed, so longer bonds may be left out.", "The remaining notes are on the crystal's structure and ground state.", "The gap in r²SCAN is typically 20 to 30% too narrow, by our tests."], "caution": "Some of these results are doubtful; see the notes after them.", "structure": {"cell": {"a": 6.942, "b": 6.622, "c": 13.954, "beta": 118.42}, "sites": [["Sr", "4e", 0.0188, 0.2457, 0.3935], ["Mg", "4e", 0.4797, 0.0065, 0.115], ["P", "4e", 0.2242, 0.2406, 0.7102], ["P", "4e", 0.2408, 0.7245, 0.9116], ["P", "4e", 0.4366, 0.5172, 0.1195], ["O", "4e", 0.2125, 0.0917, 0.1298], ["O", "4e", 0.2788, 0.55, 0.4502], ["N", "4e", 0.0142, 0.6997, 0.7992], ["N", "4e", 0.2295, 0.5822, 0.0029], ["N", "4e", 0.3243, 0.0239, 0.6971], ["N", "4e", 0.3911, 0.2046, 0.3381], ["N", "4e", 0.4478, 0.6889, 0.8898]], "relaxed_in": "r²SCAN", "starting_structure": "a calculated one from the Materials Project"}, "values": {"host_band_gap_eV": 5.62, "stable_charges": [1, -1], "transition_levels": [{"charges": "+1/-1", "above_valence_band_eV": 3.16, "below_conduction_band_eV": 2.45}]}, "ground_state": {"method": "r²SCAN", "program": "our DFT code", "energy_above_hull_meV_per_atom": 0, "magnetic_order": "none"}, "notes_on_the_results": {"notes": ["VASP then ran HSE06 on three of the defect's structures and on the perfect cell, with the atoms held. Those are the states that were stable in r²SCAN or might become so, and the hybrid hasn't tested any other charge. The valence-band top is the perfect cell's highest level, moved by r²SCAN's step from its k-point to the true top, and the gap of 5.6 eV is HSE06's by our DFT code.", "As the Fermi level rises through the gap, the defect's charge goes from +1 to −1. (+1/−1) lies 3.16 eV above the valence-band top and 2.45 eV below the conduction-band bottom. It takes more than one electron at once (negative U), and there the charge 0 lies 1.12 eV higher.", "Counting from the valence-band top, the study from r²SCAN's energies, in the same gap, has (+1/−1) at 3.14 eV.", "At a charge of +1, it has 1 N at 1.05 Å. At a charge of −1, it has 1 P at 1.47 Å.", "HSE06 often makes so wide a gap too narrow, by a few tenths of an eV or, in the widest, by over 2 eV, so levels may lie further from one edge or both than is given, and one just inside the true gap may be missed."]}, "run_times": {"this_property": ["Our DFT code, r²SCAN single point (48 atoms, 18 k-points): 12 s on 16 vCPUs (Intel Xeon).", "Our DFT code, HSE06 single point with band energies (48 atoms, 8 k-points, bands at 1 k-point): 92 s on 16 vCPUs (AMD EPYC).", "Our DFT code, r²SCAN single point with band energies (48 atoms, 36 k-points, bands at 4 k-points): 18 s on 16 vCPUs (Intel Xeon).", "Our DFT code, r²SCAN DFPT Γ-point phonons, permittivity and Born charges with their ground state (48 atoms, 18 k-points, further k-points of its own for the field's response): 2.3 min on 16 vCPUs (AMD EPYC).", "pydefect, finite-size charge corrections, 15 runs: 2 to 3 s each on 4 vCPUs (AMD EPYC), summing to 31 s.", "Its runs, timed or not, include those on the perfect crystal, and the semilocal search for the defect's structures."]}}